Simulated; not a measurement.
{"film": "amorphous In–Ga–Zn oxide (In:Ga:Zn = 1:3:2)", "defect": "one added H", "method": "Plane-wave PAW DFT in VASP 6.6.1, with the potentials In_d, Ga_d_GW, Zn, O and H, at 450 eV, in a periodic amorphous cell of about 72 metal atoms, made self-consistent at the one k-point (¼, ¼, ¼). Each run begins with a rough one in PBEsol, which in a charged cell gives a BRMIX warning, as it starts from neutral atoms. Every run is a single point at a structure that r²SCAN relaxed in our DFT code, in a cell that a learned potential had quenched. A defect's structure is a minimum from a search about one site. It needn't be the lowest there, nor its charge the stable one. The cell has one defect for about 100 O, and a uniform background cancels any charge. Its O are matched to the perfect film's by the least movement, which also names any vacant site, and a distance from the defect is from the nearest of that site and its H. r²SCAN and LAK are meta-GGAs, and HSE06 is a screened hybrid. A shift is a core electron's binding energy, as XPS sees it, less its element's mean in the perfect cell. An initial-state shift has no hole, and is that of the depth of r²SCAN's 1s level, for the metals too. A shift with the hole comes from the cost in total energy of taking an electron from one atom's O 1s, In 3d, Ga 2p or Zn 2p shell and out of the cell, while the valence electrons relax, without spin, and the atoms and the other core electrons are held. That cost less the 1s level's depth is set against its mean over eight O, or two atoms of that metal, drawn at random from the perfect cell, and the difference is added to the initial-state shift. A defect's cell is aligned with the perfect one on the levels of the half of the atoms that lie furthest from the defect. The atoms described are any hydroxyl's O, the nearest metal to any H on metal and, where electrons are trapped, the nearby metal or pair of metals whose spheres gain most s electrons in r²SCAN. Beside an H, those must also match the metals that hold the electrons in our DFT code. If that leaves no O or no metal, the most changed one is added, which is that within 4 Å whose 1s level the defect moves most, up or down. In, Ga and Zn count as bonded to O within 2.65, 2.35 and 2.5 Å, and to H within 2.45, 2.2 and 2.25, and H to O within 1.3.", "film's_making": "The film is modelled by 8 cubic, periodic and stoichiometric cells of 168 atoms, with no surface and no hydrogen of their own. A learned potential cooled each from a melt, at 10 K/ps from 1,900 to 700 K, at no pressure. r²SCAN relaxed the cells to zero pressure, though a cube keeps a shear stress of about 1 GPa, and aged them: it put a vacancy (neutral, and +2) or a proton at each O, or a hydride beside each metal atom, relaxed, undid that and relaxed again, and kept any form that was over 0.04 eV lower with no O–O or metal–metal bond. A wider search can still find lower ones. A sputtered or ALD film isn't made so, and its structure may differ.", "known_errors": "An initial-state shift can have the wrong sign beside a defect: in our first 450 or so defects, r²SCAN's hole added 0.4 to 1.0 eV at a hydroxyl, and took 0.3 to 1.0 eV from a metal with trapped electrons, 0.2 ± 0.1 from a hydride's metal and 0.1 ± 0.2 from an O beside a vacancy. Beside a charged defect that was alone, with no free carriers, the shifts would be roughly 0.2 eV higher for each positive charge and lower for each negative one, which can be 100% of them, and that isn't added. The few drawn atoms leave the zero of the shifts with a hole unsure by about 0.04 eV, or 8% of a shift of 0.5 eV. In five defects' cells, a cutoff of 600 eV or four k-points moved r²SCAN's shifts by at most 0.01 eV, or 2% of their mean size. Between gases, such shifts were within about 5% of those of PySCF with all electrons, though each metal had only two or three gases. No larger cell was tried, and no second code has repeated a film.", "lab_check": "Against hydroxyls' measured O 1s shifts in eight crystalline hydroxides and oxyhydroxides, r²SCAN's were 14% (0.16 eV) off on average, mostly too small, which passes our bar of 25%. LAK's and HSE06's were 12% off. In amorphous InGaZnO₄, ZnGa₂O₄ and ZnAl₂O₄, seven separations of O 1s from a metal's line, less the same in that metal's own oxide, were 92% (0.23 eV) off in r²SCAN, which misses that bar, though the sources themselves scatter by 0.1 to 0.3 eV. The shifts of metal–metal bonds in GaSe and InSe had the right sign and were 33% too small, but are too few for a test. No shift at a vacancy or a hydride was checked.", "series": "XPS shifts: added H atoms in amorphous In–Ga–Zn oxide (In:Ga:Zn = 1:3:2)", "cell": {"name": "cell 2, site 167", "atoms_with_no_defect": "In12 Ga36 Zn24 O96", "side_Å": 12.81, "film's_density_g/cm³": 5.48}, "charge": "−1", "hydrogen_is": "a hydroxyl", "atoms_within_4_Å_of_the_defect_or_described_below,_by_their_numbers_in_this_cell,_xyz_in_Å": "H 168: 0.00 0.00 0.00; O 96: 0.12 0.01 -1.01; O 165: -0.09 0.02 1.61; Ga 28: 1.92 0.72 -1.30; Zn 52: -1.63 1.23 1.43; Zn 71: 0.13 -1.84 -1.74; O 128: 1.78 1.84 0.26; Zn 64: -1.56 0.71 -2.13; Ga 24: 0.13 -1.76 2.09; Zn 67: 1.51 1.00 2.05; O 73: 1.65 -2.09 1.07; O 137: -2.96 -0.02 0.67; O 167: -1.76 2.40 -1.44; O 157: -1.35 -2.65 1.53; In 4: 0.01 3.40 -0.54; O 132: -1.11 3.06 1.21; O 121: 1.70 -1.36 -2.73; O 86: -2.52 -0.98 -2.28; O 82: 3.44 -0.24 -1.00; Ga 13: -2.92 -1.76 1.31; O 114: -0.12 -3.61 -1.00; O 158: 2.01 1.60 -2.93; Ga 21: 1.79 3.38 -2.50", "about_this_form": ["A wider search in r²SCAN has since found a lower form at this site and charge.", "Its H is bonded as at charge +1, and metals nearby trap the two further electrons. Except in Ga-rich films with no In, such forms nearly always lie over their site's form at +1 in HSE06, even with the Fermi level at the conduction edge.", "The film doesn't go back once this defect is undone, so its changes include a lasting rearrangement."], "atoms": [{"line": "O 1s of atom 96", "is": "a hydroxyl's O", "neighbours_(and_how_many_O_each_metal_has)": "Ga at 1.96 Å (4 O), Zn at 1.99 Å (4 O), Zn at 2.14 Å (4 O); H at 1.017 Å", "from_the_defect_Å": 1.02, "in_the_perfect_film": "Ga at 1.85 Å (4 O), Zn at 1.92 Å (4 O), Zn at 1.93 Å (4 O)", "moved_from_there_Å": 0.14, "initial-state_shift_in_r²SCAN_eV": 1.23, "of_which_the_change_from_the_perfect_film_eV": 1.73, "shift_with_the_hole_eV": {"r²SCAN": 1.62, "LAK": 1.72, "HSE06": 1.63}}, {"line": "In 3d of atom 4", "is": "a metal with a share of the trapped electrons", "neighbours": "O at 2.10, 2.22, 2.30 and 2.49 Å; nearest metal Ga at 2.65 Å", "from_the_defect_Å": 3.44, "in_the_perfect_film": "O at 2.08, 2.13, 2.16, 2.22 and 2.24 Å; nearest metal Zn at 3.27 Å", "moved_from_there_Å": 0.11, "s_electrons_gained_in_r²SCAN": 0.15, "initial-state_shift_in_r²SCAN_eV": 0.2, "of_which_the_change_from_the_perfect_film_eV": -0.14, "shift_with_the_hole_eV": {"r²SCAN": -0.36, "LAK": -0.33, "HSE06": -0.39}}, {"line": "Ga 2p of atom 21", "is": "a metal with a share of the trapped electrons", "neighbours": "O at 1.84, 1.88 and 1.92 Å; nearest metal In at 2.65 Å", "from_the_defect_Å": 4.57, "in_the_perfect_film": "O at 1.83, 1.84, 1.85 and 1.89 Å; nearest metal In at 3.07 Å", "moved_from_there_Å": 0.81, "s_electrons_gained_in_r²SCAN": 0.1, "initial-state_shift_in_r²SCAN_eV": 0.13, "of_which_the_change_from_the_perfect_film_eV": 0.42, "shift_with_the_hole_eV": {"r²SCAN": -0.35, "LAK": -0.42, "HSE06": -0.38}}], "other_atoms_within_4_Å": {"columns": "the atom (and its neighbours), its distance from the defect in Å, its initial-state shift in r²SCAN, and the change in that from the perfect film, in eV", "rows": ["O 165 (GaZn2) 1.61 -0.17 0.21", "Ga 28 (4 O) 2.43 0.31 0.43", "Zn 52 (4 O) 2.50 -0.08 -0.17", "Zn 71 (4 O) 2.54 0.32 0.33", "O 128 (In2GaZn) 2.57 0.09 -0.39", "Zn 64 (4 O) 2.73 0.34 0.54", "Ga 24 (4 O) 2.74 -0.26 0.10", "Zn 67 (4 O) 2.74 0.38 -0.13", "O 73 (Ga2Zn) 2.87 0.04 -0.01", "O 137 (Ga2Zn) 3.03 0.32 -0.04", "O 167 (InGaZn) 3.31 -0.35 -0.24", "O 157 (Ga2Zn) 3.35 -0.16 -0.26", "O 132 (In2Zn, was In2Zn2) 3.47 -0.56 -0.72", "O 121 (InGaZn) 3.49 -0.67 0.17", "O 86 (Ga2Zn) 3.54 0.13 0.25", "O 82 (Ga2Zn) 3.58 -0.14 0.11", "Ga 13 (4 O) 3.65 -0.13 -0.10", "O 114 (Zn4) 3.75 0.17 -0.10", "O 158 (InGa2) 3.90 -0.07 0.12"]}, "initial-state_shifts_in_r²SCAN_of_the_cell's_95_O_other_than_a_hydroxyl's": {"mean_change_from_the_perfect_film_of_the_12_within_4_Å_eV": -0.08, "greatest_eV": {"here": 1.23, "at_the_same_sites_in_the_perfect_film": 1.16}, "number_over_+0.8_eV": {"here": 2, "at_the_same_sites_in_the_perfect_film": 2}}, "rough_addition_to_the_shifts_beside_the_defect_if_it_were_alone,_with_no_background_or_free_carriers,_as_a_point_charge_in_the_film's_calculated_static_permittivity_eV": -0.24, "mean_seconds_for_one_hole_on_16_vCPUs,_with_the_last_two_starting_from_r²SCAN's_orbitals": {"the start in PBEsol": 246, "r²SCAN": 416, "LAK": 457, "HSE06": 2657}, "run_times": ["r²SCAN ground state, with core levels and field gradients, in VASP, 2 runs (168 to 169 atoms): 526 to 660 s each on 16 vCPUs (AMD EPYC).", "single points with a core hole in r²SCAN, then LAK, then HSE06, in VASP, 3 runs (169 atoms): 3,532 to 4,267 s each on 16 vCPUs (AMD EPYC, Intel Xeon).", "LAK ground state, with core levels and field gradients, in VASP (169 atoms): 948 s on 16 vCPUs (Intel Xeon).", "HSE06 ground state, with core levels and field gradients, in VASP (169 atoms): 3,976 s on 16 vCPUs (AMD EPYC)."]}